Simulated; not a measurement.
{"formula": "Mg3Sb2", "space_group": "Ia-3", "property": "relaxed structure and formation energy", "method": {"name": "r²SCAN+rVV10", "program": "dft"}, "notes": ["A learned potential took the relaxation's first steps, and DFT finished it. No distortion of lower symmetry was looked for, except any that an order of spins or orbitals brings, so the crystal may be unstable against one.", "The values with spin–orbit coupling rest on a further run, with no atom moved. All the others leave it out.", "The hull is built from a list of measured and predicted phases of these elements, in the same method. Most of those were relaxed by a learned potential and then loosely by DFT, which in a few left the potential's cell as it was.", "A label such as Sb1 counts that element's sites, in the structure's order.", "The formation energy is relative to hcp Mg and rhombohedral Sb.", "The relaxed crystal is itself among the listed phases, one from the Materials Project.", "The gap in r²SCAN+rVV10 is typically 20 to 30% too narrow, by our tests.", "With spin–orbit coupling a gap in r²SCAN+rVV10 is usually too narrow, so it needn't be nearer the real one than the gap without."], "caution": "Some of these results are doubtful; see the notes after them.", "structure": {"cell": {"a": 13.268}, "sites": [["Mg", "48e", 0.1099, 0.1334, 0.6279], ["Sb", "8a", 0, 0, 0], ["Sb", "24d", 0.2662, 0, 0.25]], "relaxed_in": "r²SCAN+rVV10", "before_relaxation": {"source": "a calculated one from the Materials Project", "space_group": "Ia-3", "cell": {"a": 13.305}, "sites": [["Mg", "48e", 0.1119, 0.1327, 0.6272], ["Sb", "8a", 0, 0, 0], ["Sb", "24d", 0.2645, 0, 0.25]]}}, "values": {"formation_energy_eV_per_atom": -0.493, "energy_above_hull_meV_per_atom": 0, "cohesive_energy_eV_per_atom": 2.7, "band_gap_eV": 1.56, "gap_is_direct": true, "least_direct_gap_eV": 1.56, "density_g_per_cm3": 3.6, "volume_Å3_per_atom": 29.2, "magnetic_order": "none", "formation_energy_with_spin_orbit_eV_per_atom": -0.492, "band_gap_with_spin_orbit_eV": 1.36, "least_direct_gap_with_spin_orbit_eV": 1.36, "dimensions_of_bonding": 3, "is_polar": false, "nearest_neighbours_Å": {"Mg–Sb": 2.81}, "neighbours": {"Mg": "4 Sb (1 at 2.81, 2 at 2.85 and 1 at 2.91 Å) and 4 Mg at 3.49 Å", "Sb1": "6 Mg at 2.85 Å", "Sb2": "6 Mg (2 at 2.81, 2 at 2.85 and 2 at 2.91 Å)"}, "lowest_mixture_of_other_formulas": [{"formula": "Mg5Sb3", "space_group": "Pnma", "share_of_atoms": 0.8, "formation_energy_eV_per_atom": -0.4, "structure_is_by_analogy": true}, {"formula": "MgSb", "space_group": "Pbca", "share_of_atoms": 0.2, "formation_energy_eV_per_atom": -0.366, "structure_is_by_analogy": true}], "energy_above_that_mixture_meV_per_atom": -99}, "measured": ["Measured on Mg3Sb2 (α, P-3m1): band gap 0.82 eV (298 K).", "Measured on Mg3Sb2 (P-3m1): band gap 0.8 eV.", "Measured on Mg3Sb2 (hexagonal, P-3m1): band gap 0.82 eV.", "Measured on Mg3Sb2 (P-3m1): density 4.09 g/cm³.", "Measured on Mg3Sb2 (hexagonal, P-3m1): density 4 g/cm³.", "Measured on Mg3Sb2 (P-3m1): formation enthalpy -71.7 kcal/mol (298 K).", "Measured on Mg3Sb2 (P-3m1): formation enthalpy -0.622 eV/atom (298 K).", "Measured on Mg3Sb2 (P-3m1): formation enthalpy -300.1 kJ/mol.", "Measured on Mg3Sb2 (P-3m1): volume 26.18 Å³/atom (diffraction)."], "notes_on_the_results": {"notes": ["Another structure of this formula, a measured one (COD 1539534) in space group P-3m1, lies 7 meV per atom above the crystal.", "This formula's usual form at room temperature is the measured one in space group P-3m1, though that isn't the lowest in this calculation.", "No moments survive from a start with parallel spins.", "The band gap is direct, at Γ.", "Its band edges weren't searched for again with spin–orbit coupling, so its gap with that may be too wide."], "on_the_method": {"known_error": "On compounds with a large volume per atom in our tests, it missed measured formation enthalpies by 0.06 eV per atom and volumes by 1.7% on average. Its competing phases and elements may have used any of our builds. Put on one zero, their energies agreed within 0.13 meV per atom in nine of ten, but about one magnetic run in fifty ended in another state."}}, "run_times": {"relaxation_and_ground_state": ["The learned potential PET-MAD, first guess at the structure, which DFT may not use (40 atoms): 13 s on 4 vCPUs (AMD EPYC).", "r²SCAN+rVV10 single point, 2 runs (40 atoms): 14 s (32 k-points) and 19 s (2×2×2 k-mesh, spin-polarised) on 16 vCPUs (Intel Xeon).", "r²SCAN+rVV10 single point (40 atoms, 2×2×2 k-mesh): 38 s on 4 vCPUs (Intel Xeon).", "r²SCAN+rVV10 relaxation (40 atoms, 2×2×2 k-mesh, 5 steps): 21 s on 16 vCPUs (Intel Xeon).", "r²SCAN+rVV10 single point with band energies, 2 runs (40 atoms, 2×2×2 k-mesh): 11 s (bands at 8 k-points) and 12 s (bands at 2 k-points) on 16 vCPUs (Intel Xeon).", "r²SCAN+rVV10+SOC single point with band energies, 2 runs (40 atoms, 2×2×2 k-mesh, bands at 5 k-points): 37 to 47 s each on 16 vCPUs (Intel Xeon).", "Together these used 46 vCPU-minutes."]}}